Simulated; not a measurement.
{"formula": "MgSi0.875Ge0.125P2", "space_group": "I-42d", "property": "random alloy", "of": {"alloy": "MgSi1-xGexP2", "x": 0.125}, "method": {"name": "r²SCAN on a special quasirandom cell of 128 atoms, at 0 K and without the entropy of mixing; the gap is HSE06's without spin–orbit coupling, self-consistent on one k-point, plus what a dense mesh adds in the end members, and with degenerate band edges averaged", "program": "The DFT code, and icet 4.0 for the arrangement", "known_error": "In our tests on 14 alloys of tetrahedral semiconductors, the gap (with spin–orbit coupling, where that was calculated) was on average 0.2 eV narrower than the measured one (mostly at low temperature); and six alloys' interaction parameters lay on average 0.03 eV from those fitted to phase diagrams, usually above."}, "notes": ["In our tests two codes' mixing energies differed by up to 1.3 meV per atom, which here would be 0.05 eV in the interaction parameter.", "The cell holds only 4 Ge atoms, so it is a rough stand-in for a random alloy, above all for the bowing.", "The distances are means over each shared site's 4 nearest atoms.", "The formation energy is relative to hcp Mg, diamond Si, diamond Ge and black P (measured enthalpies usually start from red P or else from white P, which lies higher)."], "structure": {"cell": {"a": 5.728, "c": 10.242}, "sites": [["Mg", "4a", 0, 0, 0], [{"Si": 0.875, "Ge": 0.125}, "4b", 0, 0, 0.5], ["P", "8d", 0.2912, 0.25, 0.125]], "relaxed_in": "r²SCAN", "starting_structure": "one between the relaxed MgSiP2 and MgGeP2, both begun in the structure of MgSiP2, which is a calculated one from the Open Quantum Materials Database"}, "values": {"band_gap_eV": 2.0, "band_gap_with_spin_orbit_eV": 2.0, "gap_type": "direct", "valence_top_at": "Γ", "conduction_bottom_at": "Γ", "bowing_at_this_x_eV": 0.08, "end_members_gaps_in_this_structure_eV": {"MgSiP2": 2.0, "MgGeP2": 2.11}, "mixing_energy_meV_per_atom": 0.3, "interaction_parameter_eV_per_shared_site": 0.013, "formation_energy_eV_per_atom": -0.511, "density_g_per_cm3": 2.37, "volume_Å3_per_atom": 21.0, "volume_above_vegards_law_percent": 0.0, "mean_nearest_neighbour_distances_Å": {"Si–P": 2.25, "Ge–P": 2.32}}, "ground_state": {"method": "r²SCAN", "program": "dft", "energy_above_hull_meV_per_atom": 0}, "notes_on_the_results": {"notes": ["The structure is the supercell's average, in MgSiP2's symmetry, and the atoms lie up to 0.09 Å from its sites. A learned potential took the relaxation's first steps, and DFT finished it."]}, "run_times": {"this_property": ["r²SCAN single point, 2 runs (8 atoms): 9 s (245 k-points) and 12 s (75 k-points, spin-polarised) on 4 vCPUs (Intel Xeon).", "r²SCAN relaxation (8 atoms, 75 k-points, 5 steps): 9 s on 4 vCPUs (Intel Xeon 6975P-C).", "r²SCAN single point with band energies, 2 runs (8 atoms, 75 k-points): 7 s (bands at 3 k-points) and 12 s (bands at 59 k-points) on 4 vCPUs (Intel Xeon).", "The learned potential PET-MAD, first guess at the structure, which DFT may not use (8 atoms): 14 s on 4 vCPUs (AMD EPYC).", "r²SCAN single point, 4 runs (8 atoms): from 8 s (245 k-points) to 11 s (128 k-points) on 4 vCPUs, summing to 38 s.", "r²SCAN relaxation (8 atoms, 75 k-points, 5 steps): 9 s on 4 vCPUs (Intel Xeon).", "r²SCAN relaxation (128 atoms, 2×2×2 k-mesh, 4 steps): 95 s on 16 vCPUs (Intel Xeon).", "r²SCAN single point with band energies, 4 runs (8 atoms): from 6 s (75 k-points, bands at 11 k-points) to 8 s (75 k-points, bands at 38 k-points) on 4 vCPUs, summing to 28 s.", "r²SCAN single point with band energies (128 atoms, 1 k-point, bands at 9 k-points): 52 s on 16 vCPUs (AMD EPYC).", "The learned potential PET-MAD, relaxations of the shaken end members, with the choice of their supercell (128 atoms): 50 s on 4 vCPUs (Intel Xeon).", "HSE06 single point with band energies, 4 runs (8 atoms, bands at 5 k-points): from 13 s (75 k-points) to 18 s (16 k-points) on 16 vCPUs, summing to 59 s.", "icet and the learned potential PET-MAD, search for a special quasirandom structure, and its relaxation to start DFT from (128 atoms): 27 s on 4 vCPUs (Intel Xeon).", "r²SCAN+SOC single point with band energies, 2 runs (8 atoms, 16 k-points, bands at 5 k-points): 10 to 15 s each on 4 vCPUs.", "HSE06 single point with unfolded bands (128 atoms, 1 k-point, bands at 3 k-points): 15 min on 32 vCPUs (Intel Xeon).", "Together these used 8.9 vCPU-hours.", "Its runs, timed or not, include those on its pure end members."]}}